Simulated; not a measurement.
{"formula": "YMoB4", "space_group": "Pbam", "property": "point defect", "of": {"defect": "B vacancy", "site": ["B", "4h", 0.2141, 0.8142, 0.5]}, "method": {"name": "HSE06 supercell at one k-point, with the atoms held where r²SCAN left them after a search in PBEsol, and corrected for its size", "program": "VASP 6.6.1, with our DFT code for the band gap and the permittivities, our DFT code for the step to the valence-band top, and pydefect 0.10.1 for the correction", "known_error": "This sort of defect wasn't checked systematically, but donors' levels deeper than 0.1 eV were 0.3 eV from measured ones on average, and anion vacancies' 0.5 eV. Any check of this hybrid's levels against measurement, here or in the notes, used r²SCAN's step from the supercell's highest filled level to the valence-band top. None was repeated with the hybrid's own step, which is used here. That step is calculated in our DFT code, and is taken to be the same in VASP."}, "notes": ["The remaining notes are on the crystal's structure and ground state.", "In an intermetallic compound, boride, carbide or silicide of a transition metal, the gap in r²SCAN can be too wide as well as too narrow."], "values": {"host_band_gap_eV": 0.53, "stable_charges": [1, 0], "transition_levels": [{"charges": "+1/0", "above_valence_band_eV": 0.21, "below_conduction_band_eV": 0.31}]}, "structure": {"cell": {"a": 6.024, "b": 11.638, "c": 3.623}, "sites": [["Y", "4g", 0.1272, 0.1496, 0], ["Mo", "4g", 0.1285, 0.417, 0], ["B", "4h", 0.0241, 0.6933, 0.5], ["B", "4h", 0.1138, 0.5473, 0.5], ["B", "4h", 0.1339, 0.9682, 0.5], ["B", "4h", 0.2141, 0.8142, 0.5]], "relaxed_in": "r²SCAN", "starting_structure": "a measured one from the Crystallography Open Database"}, "ground_state": {"method": "r²SCAN", "program": "our DFT code", "energy_above_hull_meV_per_atom": 0, "magnetic_order": "none"}, "notes_on_the_results": {"notes": ["Charges from +3 to −1 were calculated, in a supercell of 96 atoms whose images lie 9.4 Å apart. There, at one mean-value k-point, away from Γ, VASP relaxed 15 defect structures with PBEsol, and then, with r²SCAN, the best at each charge that the defect held. A relaxation stops, often at its first step in the second functional, once it is predicted to gain under 4 meV more in the first or 8 meV in the second, and that gain is counted. One that runs out of steps may have up to 50 meV left. The size correction (after Kumagai and Oba) uses a static permittivity of 29 to 34 by axis, from our DFT code's perturbation theory with r²SCAN. That functional gives this crystal a direct gap of only 0.46 eV, so the permittivity is a rough one, from a coarse k-mesh that avoids the points of high symmetry. Of three sites it is on the one that is lowest at a charge of +1, by 0.66 and 0.84 eV in PBEsol. Its other charges were started only there, and on another site its levels may differ. Of the four sites that B has, only three were calculated.", "VASP then ran HSE06 on two of the defect's structures and on the perfect cell, with the atoms held. Those are the states that were stable in r²SCAN or might become so, and the hybrid hasn't tested any other charge. The valence-band top is the perfect cell's highest level, moved by HSE06's own step from its k-point to the true top, and the gap of 0.5 eV is HSE06's by our DFT code. The step from the perfect cell's highest filled level to the valence-band top is 0.54 eV, by two HSE06 runs in our DFT code on r²SCAN's structures: the perfect supercell at its one k-point, and the crystal's own cell on a k-mesh. Having only one k-point shifts that level, usually downwards through the exact exchange, and counting the step from it cancels that error.", "As the Fermi level rises through the gap, the defect's charge goes from +1 to 0. (+1/0) lies 0.21 eV above the valence-band top and 0.31 eV below the conduction-band bottom. No negative state was found to be stable in the gap.", "Counting from the valence-band top, the study from r²SCAN's energies, in the same gap, has (+1/0) at 0.29 eV.", "At a charge of +1, its 3 nearest B (at first 1.81 to 1.87 Å away) move about 0.2 Å outwards. At a charge of 0, with one unpaired electron, its 3 nearest B (at first 1.81 to 1.87 Å away) move about 0.2 Å outwards."]}, "run_times": {"this_property": ["Our DFT code, r²SCAN single point (24 atoms, 32 k-points): 6 s on 4 vCPUs (AMD EPYC 9R45).", "Our DFT code, HSE06 single point with band energies (24 atoms, 64 k-points, bands at 6 k-points): 3.3 min on 16 vCPUs (Intel Xeon).", "Our DFT code, r²SCAN single point with band energies (24 atoms, 72 k-points, bands at 4 k-points): 10 s on 4 vCPUs (AMD EPYC).", "Our DFT code, r²SCAN DFPT permittivity and Born charges with their ground state (24 atoms, 30 k-points): 3.0 min on 16 vCPUs (Intel Xeon).", "Our DFT code, r²SCAN DFPT Γ-point phonons with their ground state (24 atoms, 30 k-points): 32 min on 16 vCPUs (Intel Xeon).", "pydefect, finite-size charge corrections, 16 runs: 2 to 4 s each on 4 vCPUs, summing to 43 s.", "Our DFT code, HSE06 single point of the perfect supercell for the step to the valence-band top (96 atoms, 1 k-point): 23 s on 16 vCPUs (Intel Xeon).", "Our DFT code, HSE06 single point with band edges for the step to the valence-band top (24 atoms, 84 k-points): 25 s on 16 vCPUs (Intel Xeon).", "Its runs, timed or not, include those on the perfect crystal, and the semilocal search for the defect's structures."]}}